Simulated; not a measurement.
{"formula": "CaAg2Te2", "space_group": "P-3m1", "property": "spin–orbit splittings at the band edges", "method": {"name": "r²SCAN with spin–orbit coupling", "program": "dft", "known_error": "In our tests on 11 semiconductors with no atom heavier than tellurium, r²SCAN's split-off energies were typically 5% under the measured ones (in Carrier and Wei, arXiv:cond-mat/0403409), while its gaps are usually too narrow, and its spin splittings have had only one test against measurement (Sakano et al., arXiv:1205.3005)."}, "notes": ["The bands, and so the gap, were made self-consistent with spin–orbit coupling, with no atom moved.", "The crystal has an inversion, which with time reversal keeps every level twofold, so no band's spins are split.", "The remaining notes are on the crystal's structure and ground state.", "r²SCAN+rVV10 puts Cu's and Ag's filled d levels too high, so such a compound's gap is typically 0.6 to 1.1 eV too narrow, and can close.", "With spin–orbit coupling a gap in r²SCAN+rVV10 is usually too narrow, so it needn't be nearer the real one than the gap without."], "values": {"r²SCAN_gap_without_the_coupling_eV": 1.5, "r²SCAN_gap_with_the_coupling_eV": 1.27, "valence_top_at": "Γ", "conduction_bottom_at": "Γ", "valence_split_off_energy_eV": 0.66, "valence_spin_splitting_meV": 0, "valence_spin_splitting_coefficient_α_eV_Å": 0, "conduction_spin_splitting_meV": 0, "conduction_spin_splitting_coefficient_α_eV_Å": 0}, "structure": {"cell": {"a": 4.551, "c": 7.538}, "sites": [["Ag", "2d", "1/3", "2/3", 0.392], ["Ca", "1a", 0, 0, 0], ["Te", "2d", "1/3", "2/3", 0.7676]], "relaxed_in": "r²SCAN+rVV10", "starting_structure": "a calculated one from the Alexandria database"}, "ground_state": {"method": "r²SCAN+rVV10", "program": "dft", "energy_above_hull_meV_per_atom": 23, "magnetic_order": "none"}, "notes_on_the_results": {"notes": ["Without the coupling, the valence edge at Γ has three levels within 184 meV. With it, the second pair of levels there lies 151 meV lower than the first, and the third 756 meV lower. That fits one threefold level which the crystal field has split, with a split-off energy of 663 meV, though the levels' orbitals weren't examined.", "Without the coupling, the conduction edge isn't a threefold level that lies clear of the other bands, so it gets no split-off energy."]}, "run_times": {"this_property": ["r²SCAN single point, 2 runs (5 atoms): 5 s (75 k-points) and 7 s (320 k-points) on 4 vCPUs (AMD EPYC).", "r²SCAN single point with band energies, 2 runs (5 atoms, 75 k-points): 6 s (bands at 7 k-points) and 9 s (bands at 68 k-points) on 4 vCPUs (AMD EPYC).", "r²SCAN+SOC single point with band energies (5 atoms, 75 k-points, with a search for the band edges over many further k-points): 8 s on 16 vCPUs (Intel Xeon).", "Together these used 3.9 vCPU-minutes."]}}